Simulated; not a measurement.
{"series": "Binding of L, with a charge of −1, to give Mo(III) with 1 × L, at a net charge of +2", "what_changes": "the ligand L", "about": "These values are gathered from the members' own records, and the series may have further members that aren't given here. A pair of members is compared in the methods that have both. The methods disagree on it if two put it in opposite orders, each by more than any stated margin, and it's otherwise too close to tell if one is within that margin. Signs are counted likewise. A percentage is null where the mean size is within the margin. Agreement between methods doesn't show that they're right.", "quantities": [{"quantity": "log₁₀ K of binding, with 12 outer waters", "methods_and_checks": ["Single points in def2-TZVPD and SMD water, with any CCSD(T) in a local approximation (DLPNO) and near its basis limit, on B3LYP-D4's structures and vibrations of the lowest forms that a learned potential proposed, at 25 °C. Any CCSD(T) has ωB97M-V's outer waters. All methods share their arrangements, which scatter by about 6 kJ/mol a solute, so small differences between members may be chance. Against 553 binding constants that were measured, or follow from measured constants, ωB97M-V's values with 12 outer waters were 2.5 powers of ten off on average (50% of their mean size), with a mean error of +1.8. The other methods' average misses were: PBE0-D3(BJ) 3.3, r²SCAN-D4 2.9, CCSD(T) 2.5 (on 131). Between like-charged cases that differ only in the ion or the ligand, the 2741 changes were off by 67% of their measured mean size, and 92% of the 1754 of a power of ten or more had the right sign. Within one oxidation state, the 2708 changes were off by 67% of their measured mean size, and 92% of the 1736 of a power of ten or more had the right sign. The check of ωB97M-V, whose marks were 2 powers of ten, 50% and 85%, was missed."], "members": [{"member": "acetate, as C₂H₃O₂⁻", "note": "[Mo(H₂O)₆]³⁺ + C₂H₃O₂⁻ ⇌ [Mo(C₂H₃O₂)(H₂O)₅]²⁺ + H₂O.", "ωB97M-V": 6.6, "PBE0-D3(BJ)": 8.1, "r²SCAN-D4": 7.5}, {"member": "acetylacetonate, as C₅H₇O₂⁻", "note": "[Mo(H₂O)₆]³⁺ + C₅H₇O₂⁻ ⇌ [Mo(C₅H₇O₂)(H₂O)₄]²⁺ + 2 H₂O.", "ωB97M-V": 15.1, "PBE0-D3(BJ)": 17.2, "r²SCAN-D4": 16.5}, {"member": "chloride, as Cl⁻", "note": "[Mo(H₂O)₆]³⁺ + Cl⁻ ⇌ [MoCl(H₂O)₅]²⁺ + H₂O.", "ωB97M-V": 2.4, "PBE0-D3(BJ)": 2.2, "r²SCAN-D4": 2.2}, {"member": "fluoride, as F⁻", "note": "[Mo(H₂O)₆]³⁺ + F⁻ ⇌ [MoF(H₂O)₅]²⁺ + H₂O.", "ωB97M-V": 4.7, "PBE0-D3(BJ)": 4.4, "r²SCAN-D4": 4.4}, {"member": "glycinate, as C₂H₄NO₂⁻", "note": "[Mo(H₂O)₆]³⁺ + C₂H₄NO₂⁻ ⇌ [Mo(C₂H₄NO₂)(H₂O)₄]²⁺ + 2 H₂O.", "ωB97M-V": 9.0, "PBE0-D3(BJ)": 10.4, "r²SCAN-D4": 8.3}, {"member": "nitrate, as NO₃⁻", "note": "[Mo(H₂O)₆]³⁺ + NO₃⁻ ⇌ [Mo(NO₃)(H₂O)₅]²⁺ + H₂O.", "ωB97M-V": 1.6, "PBE0-D3(BJ)": 3.1, "r²SCAN-D4": 3.1}, {"member": "phosphate, as H₂PO₄⁻", "note": "[Mo(H₂O)₆]³⁺ + H₂PO₄⁻ ⇌ [Mo(H₂PO₄)(H₂O)₅]²⁺ + H₂O.", "ωB97M-V": 3.7, "PBE0-D3(BJ)": 3.9, "r²SCAN-D4": 2.8}, {"member": "silicate, as H₃SiO₄⁻", "note": "[Mo(H₂O)₆]³⁺ + H₃SiO₄⁻ ⇌ [Mo(H₃SiO₄)(H₂O)₅]²⁺ + H₂O.", "ωB97M-V": 6.3, "PBE0-D3(BJ)": 6.0, "r²SCAN-D4": 4.7}], "agreement": {"margin": 0.5, "all methods": {"on_each_member's_sign": {"agree": 8, "disagree": 0}, "on_each_pair's_order": {"agree": 23, "disagree": 1, "too_close_to_tell": 4}}, "PBE0-D3(BJ) against ωB97M-V": {"on_each_member's_sign": {"agree": 8, "disagree": 0}, "on_each_pair's_order": {"agree": 25, "disagree": 1, "too_close_to_tell": 2}, "mean_difference": 0.738, "mean_absolute_difference_as_percent_of_the_mean_size": 15.2, "mean_absolute_difference_in_changes_between_members_as_percent_of_their_mean_size": 23.3}, "r²SCAN-D4 against ωB97M-V": {"on_each_member's_sign": {"agree": 8, "disagree": 0}, "on_each_pair's_order": {"agree": 24, "disagree": 1, "too_close_to_tell": 3}, "mean_difference": 0.0125, "mean_absolute_difference_as_percent_of_the_mean_size": 15.2, "mean_absolute_difference_in_changes_between_members_as_percent_of_their_mean_size": 27.6}}}, {"quantity": "log₁₀ K of binding, with no outer waters", "methods_and_checks": ["Single points in def2-TZVPD and SMD water, with any CCSD(T) in a local approximation (DLPNO) and near its basis limit, on B3LYP-D4's structures and vibrations of the lowest forms that a learned potential proposed, at 25 °C. Each species' form was chosen by ωB97M-V, allowing for outer waters, and so needn't be its lowest without them, or in another method. Against 553 binding constants that were measured, or follow from measured constants, ωB97M-V's values with no outer waters were 9.3 powers of ten off on average (185% of their mean size), with a mean error of +9.3. The other methods' average misses were: PBE0-D3(BJ) 10.0, r²SCAN-D4 10.1, LC-ωPBE-D3(BJ) 10.4, CCSD(T) 9.1 (on 188). Between like-charged cases that differ only in the ion or the ligand, the 2741 changes were off by 121% of their measured mean size, and 93% of the 1754 of a power of ten or more had the right sign. Within one oxidation state, the 2708 changes were off by 120% of their measured mean size, and 93% of the 1736 of a power of ten or more had the right sign. The check of ωB97M-V, whose marks were 2 powers of ten, 50% and 85%, was missed."], "members": [{"member": "acetate, as C₂H₃O₂⁻", "note": "[Mo(H₂O)₆]³⁺ + C₂H₃O₂⁻ ⇌ [Mo(C₂H₃O₂)(H₂O)₅]²⁺ + H₂O.", "ωB97M-V": 13.6, "PBE0-D3(BJ)": 14.7, "r²SCAN-D4": 15.2, "LC-ωPBE-D3(BJ)": 13.6}, {"member": "acetylacetonate, as C₅H₇O₂⁻", "note": "[Mo(H₂O)₆]³⁺ + C₅H₇O₂⁻ ⇌ [Mo(C₅H₇O₂)(H₂O)₄]²⁺ + 2 H₂O.", "ωB97M-V": 24.6, "PBE0-D3(BJ)": 25.9, "r²SCAN-D4": 26.1, "LC-ωPBE-D3(BJ)": 25.2}, {"member": "chloride, as Cl⁻", "note": "[Mo(H₂O)₆]³⁺ + Cl⁻ ⇌ [MoCl(H₂O)₅]²⁺ + H₂O.", "ωB97M-V": 11.7, "PBE0-D3(BJ)": 12.7, "r²SCAN-D4": 12.9, "LC-ωPBE-D3(BJ)": 12.0}, {"member": "fluoride, as F⁻", "note": "[Mo(H₂O)₆]³⁺ + F⁻ ⇌ [MoF(H₂O)₅]²⁺ + H₂O.", "ωB97M-V": 22.0, "PBE0-D3(BJ)": 22.1, "r²SCAN-D4": 23.6, "LC-ωPBE-D3(BJ)": 21.0}, {"member": "glycinate, as C₂H₄NO₂⁻", "note": "[Mo(H₂O)₆]³⁺ + C₂H₄NO₂⁻ ⇌ [Mo(C₂H₄NO₂)(H₂O)₄]²⁺ + 2 H₂O.", "ωB97M-V": 21.1, "PBE0-D3(BJ)": 22.7, "r²SCAN-D4": 22.0, "LC-ωPBE-D3(BJ)": 22.4}, {"member": "nitrate, as NO₃⁻", "note": "[Mo(H₂O)₆]³⁺ + NO₃⁻ ⇌ [Mo(NO₃)(H₂O)₅]²⁺ + H₂O.", "ωB97M-V": 3.9, "PBE0-D3(BJ)": 4.3, "r²SCAN-D4": 5.4, "LC-ωPBE-D3(BJ)": 3.3}, {"member": "phosphate, as H₂PO₄⁻", "note": "[Mo(H₂O)₆]³⁺ + H₂PO₄⁻ ⇌ [Mo(H₂PO₄)(H₂O)₅]²⁺ + H₂O.", "ωB97M-V": 10.3, "PBE0-D3(BJ)": 11.1, "r²SCAN-D4": 11.1, "LC-ωPBE-D3(BJ)": 10.5}, {"member": "silicate, as H₃SiO₄⁻", "note": "[Mo(H₂O)₆]³⁺ + H₃SiO₄⁻ ⇌ [Mo(H₃SiO₄)(H₂O)₅]²⁺ + H₂O.", "ωB97M-V": 18.6, "PBE0-D3(BJ)": 19.8, "r²SCAN-D4": 19.8, "LC-ωPBE-D3(BJ)": 19.0}], "agreement": {"margin": 0.5, "all methods": {"on_each_member's_sign": {"agree": 8, "disagree": 0}, "on_each_pair's_order": {"agree": 27, "disagree": 1}}, "PBE0-D3(BJ) against ωB97M-V": {"on_each_member's_sign": {"agree": 8, "disagree": 0}, "on_each_pair's_order": {"agree": 27, "disagree": 1}, "mean_difference": 0.937, "mean_absolute_difference_as_percent_of_the_mean_size": 6.0, "mean_absolute_difference_in_changes_between_members_as_percent_of_their_mean_size": 6.9}, "r²SCAN-D4 against ωB97M-V": {"on_each_member's_sign": {"agree": 8, "disagree": 0}, "on_each_pair's_order": {"agree": 28, "disagree": 0}, "mean_difference": 1.29, "mean_absolute_difference_as_percent_of_the_mean_size": 8.2, "mean_absolute_difference_in_changes_between_members_as_percent_of_their_mean_size": 4.4}, "LC-ωPBE-D3(BJ) against ωB97M-V": {"on_each_member's_sign": {"agree": 8, "disagree": 0}, "on_each_pair's_order": {"agree": 27, "disagree": 1}, "mean_difference": 0.15, "mean_absolute_difference_as_percent_of_the_mean_size": 3.5, "mean_absolute_difference_in_changes_between_members_as_percent_of_their_mean_size": 9.9}}}, {"quantity": "the product's shortest bond from the centre to that ligand, in Å", "methods_and_checks": ["B3LYP-D4 in C-PCM water, with no outer waters. Each species' form was chosen by ωB97M-V, allowing for outer waters, and so needn't be its lowest without them, or in another method."], "members": [{"member": "acetate, as C₂H₃O₂⁻", "note": "In [Mo(C₂H₃O₂)(H₂O)₅]²⁺.", "B3LYP-D4": 2.056}, {"member": "acetylacetonate, as C₅H₇O₂⁻", "note": "In [Mo(C₅H₇O₂)(H₂O)₄]²⁺.", "B3LYP-D4": 2.034}, {"member": "chloride, as Cl⁻", "note": "In [MoCl(H₂O)₅]²⁺.", "B3LYP-D4": 2.39}, {"member": "fluoride, as F⁻", "note": "In [MoF(H₂O)₅]²⁺.", "B3LYP-D4": 1.97}, {"member": "glycinate, as C₂H₄NO₂⁻", "note": "In [Mo(C₂H₄NO₂)(H₂O)₄]²⁺.", "B3LYP-D4": 2.052}, {"member": "nitrate, as NO₃⁻", "note": "In [Mo(NO₃)(H₂O)₅]²⁺.", "B3LYP-D4": 2.098}, {"member": "phosphate, as H₂PO₄⁻", "note": "In [Mo(H₂PO₄)(H₂O)₅]²⁺.", "B3LYP-D4": 2.07}, {"member": "silicate, as H₃SiO₄⁻", "note": "In [Mo(H₃SiO₄)(H₂O)₅]²⁺.", "B3LYP-D4": 2.023}]}]}